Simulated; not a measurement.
{"formula": "BaF2", "space_group": "Pnma", "property": "point defect", "of": {"defect": "interstitial Ba"}, "method": {"name": "r²SCAN supercell at one k-point, searched from several starting structures in PBEsol, corrected for its size, and set against HSE06's band edges", "program": "VASP 6.6.1, with our DFT code for the band edges and the permittivity, and pydefect 0.10.1 for the correction"}, "notes": ["Charges from +2 to −4 were calculated, in a supercell of 48 atoms whose images lie 10.4 Å apart. There, at one mean-value k-point, away from Γ, VASP relaxed 17 defect structures with PBEsol, and then, with r²SCAN, the best at each charge that the defect held. A relaxation stops, often at its first step in the second functional, once it is predicted to gain under 4 meV more in the first or 8 meV in the second, and that gain is counted. One that runs out of steps may have up to 50 meV left. The size correction (after Kumagai and Oba) uses a static permittivity of 10.1 to 11.3 by axis.", "Only its likeliest places were calculated, so a lower one may have been missed. Only the nearest neighbours are listed, so longer bonds may be left out.", "The remaining notes are on the crystal's structure and ground state.", "A real form can lie above another if it is made at high pressure or temperature. DFT can also misrank two forms, as r²SCAN puts rutile above anatase, and hcp Co above bcc.", "The gap of a halide in r²SCAN is typically 25 to 35% too narrow, by our tests."], "caution": "Some of these results are doubtful; see the notes after them.", "values": {"stable_charges": null, "transition_levels": null, "formation_energy_with_fermi_level_at_valence_band_top_eV": null, "formation_energy_with_fermi_level_in_mid_gap_eV": null}, "structure": {"cell": {"a": 6.692, "b": 4.042, "c": 7.929}, "sites": [["Ba", "4c", 0.2492, 0.25, 0.1161], ["F", "4c", 0.3578, 0.25, 0.4308], ["F", "4c", 0.4699, 0.25, 0.8305]], "relaxed_in": "r²SCAN", "starting_structure": "a calculated one from the Materials Project"}, "ground_state": {"method": "r²SCAN", "program": "our DFT code", "energy_above_hull_meV_per_atom": 20, "magnetic_order": "none"}, "notes_on_the_results": {"notes": ["The band edges are HSE06's, by our DFT code, 9.1 eV apart. Aligned by the mean electrostatic potential, HSE06's valence-band top lies 1.03 eV below r²SCAN's, and its conduction-band bottom 0.34 eV above r²SCAN's, whose gap is 7.75 eV with the supercell's settings. Unless it is said below, a deep level stays put while those edges move, so its depth changes by that edge's shift.", "The defect's levels aren't settled, since at a charge of +2, 0, −1, −2, −3 and −4 the whole cell rearranged. Started from the same rearrangement, the perfect supercell gains nothing that matters in PBEsol, so the rearrangement is the defect's own, and reaches too far for this cell.", "The study goes on without counting those runs of the defect, so none of the numbers below is settled. That leaves no calculated state at a charge of +2, −3 and −4, though one there may be stable. It may lie far lower, so any formation energy below may be far too high, and any charge beyond those that were calculated is a guess. As the Fermi level rises through the gap, the defect's charge goes from +1 to 0, then −1, then −2. (+1/0) lies 8.08 eV above the valence-band top and 1.04 eV below the conduction-band bottom. (0/−1) lies 8.28 eV above the valence-band top and 0.84 eV below the conduction-band bottom. (−1/−2) lies 8.86 eV above the valence-band top and 0.26 eV below the conduction-band bottom.", "At a charge of +1, with one unpaired electron and 59% of the atoms' spin on two Ba, it has 6 F at 2.43 to 2.73 Å, and one F atom has moved 1.6 Å away from it. At a charge of 0, it has 5 F at 2.45 to 2.73 Å, and one F atom has moved 1.6 Å off its site. At a charge of −1, with one unpaired electron and 65% of the atoms' spin on four Ba, it has 5 F at 2.49 to 2.91 Å, and 2 F atoms have moved 1.2 Å off their sites. At a charge of −2, it has 4 F at 2.49 to 2.72 Å and 1 Ba at 2.99 Å, and 2 F atoms have moved 1.2 to 1.5 Å off their sites.", "Formation energy, not settled: 3.42 eV with the Fermi level in mid-gap (−1.14 eV at the valence-band top and 5.83 eV at the conduction-band bottom), under the conditions of growth that favour the defect most, with a chemical potential, counted from the element at 0 K, of 0.00 eV for Ba, in equilibrium with elemental Ba. Under the conditions that favour it least, it costs 10.31 eV more. Where the energy is below zero, the defect would form until it had moved the Fermi level.", "At a charge of 0 the defect can capture a hole from the valence-band top, which frees 8.08 eV. Its luminescence isn't settled, since its levels aren't, so these numbers are only for information. The atoms then move, by 8.9 amu^½ Å in mass-weighted distance, and give 1.17 eV to phonons, so the emission peaks at 6.90 eV. Of that relaxation, 0.59 eV is the correction for the cell's size, mostly for the ions' polarisation beyond it. The motion and its forces are only those within the cell. By the forces that set off that motion, the phonons' mean energy is 27 meV, and so the Huang–Rhys factor is 43. That makes the band 0.42 eV wide at half its height in the cold, and 0.61 eV at 300 K. The two states' parabolas cross 10.1 eV up, which is the classical barrier to capture without light. Any error in HSE06's gap passes into these energies.", "At a charge of +2, 0, −1, −2, −3 and −4 at least one starting structure didn't settle, or rearranged the whole cell, and is left out. That near the conduction-band bottom, and at so high a charge, (−1/−2) may not lie in the gap at all, given the error of the correction for the cell's size. At a charge of −1 or −2 the defect has more electrons than its kind usually holds. The extra electrons may be trapped on the host's atoms beside it, and no run shows whether they would be lower if trapped far away.", "These further numbers aren't settled. States at a charge of +2, 0, −1, −2, −3 and −4 aren't counted, since the whole cell rearranged. If they are counted, then by r²SCAN's own states, at +2, +1, 0, −1, −2, −3 and −4, (+2/0) lies 1.27 eV below the conduction-band bottom, (0/−4) lies 0.57 eV below the conduction-band bottom, the uncounted state at a charge of −1 misses being stable by 0.12 eV, the uncounted state at a charge of −2 misses being stable by 0.10 eV and the uncounted state at a charge of −3 misses being stable by 0.19 eV. The formation energy in mid-gap is then −0.24 eV, under the conditions of growth that favour the defect most.", "The remaining notes are on the crystal's structure and ground state.", "The crystal lies 20 meV per atom above another structure of this formula, a measured one (COD 9009004) in space group Fm-3m."], "on_the_method": {"known_error": "This sort of defect wasn't checked systematically, but donors' levels deeper than 0.1 eV were 0.4 eV from measured ones on average, and anion vacancies' 0.6 eV; formation energies were 0.5 eV off for Schottky and Frenkel pairs, nearly all in halides, and a like calculation of neutral oxygen vacancies was 0.8 eV off."}}, "run_times": {"this_property": ["Our DFT code, r²SCAN single point (12 atoms, 54 k-points): 9 s on 4 vCPUs (AMD EPYC).", "Our DFT code, HSE06 single point (12 atoms, 45 k-points): 27 s on 16 vCPUs (AMD EPYC).", "Our DFT code, r²SCAN single point with band energies (12 atoms, 108 k-points, bands at 4 k-points): 12 s on 4 vCPUs (AMD EPYC).", "Our DFT code, r²SCAN DFPT Γ-point phonons, permittivity and Born charges with their ground state (12 atoms, 54 k-points, further k-points of its own for the field's response): 25 s on 16 vCPUs (AMD EPYC).", "pydefect, finite-size charge corrections, 26 runs: 2 to 4 s each on 4 vCPUs (AMD EPYC), summing to 74 s.", "Its runs, timed or not, include those on the perfect crystal, and any on an element, but not those behind its hull of competing phases."]}}